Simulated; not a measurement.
{"material": "amorphous B₄₂Si₄₀Al₁₁Zn₇ oxide", "nominal_atomic_percent": {"Al": 4.13, "B": 15.76, "O": 62.48, "Si": 15.01, "Zn": 2.63}, "how_its_cells_were_made": "The learned potential PET-MAD-S 1.6 cooled 6 melts of about 100 atoms (starting temperature 3800 to 4300 K) at 110 to 120 K/ps, with its pressure corrected to DFT's, to 45% of their starting temperature, and then to 300 K in a few ps. VASP, in r²SCAN+rVV10 without spin, then relaxed each glass's atoms and volume at 0 K. Springs kept the hot anions from pairing. So fast a quench leaves more disorder than a real glass has, and the composition may really crystallise or unmix.", "caution": "Some of these results are doubtful; see the notes after them.", "cell": "Number 5 of 6. One cell's values scatter about the glass's.", "atoms_in_the_cell": {"Al": 5, "B": 15, "O": 62, "Si": 15, "Zn": 2}, "structure": {"method": "A learned potential's quench, last relaxed in r²SCAN+rVV10 by our DFT code.", "cubic_cell_side_angstrom": 11.248, "positions_angstrom": {"Al": [[4.88, 10.72, 5.68], [4.58, 2.01, 6.86], [2.85, 10.15, 2.37], [3.82, 7.17, 2.33], [0.02, 5.56, 7.76]], "B": [[7.47, 6.42, 5.55], [6.43, 1.75, 8.87], [5.8, 8.7, 0.8], [3.67, 4.35, 5.5], [3.39, 8.82, 4.63], [2.55, 5.76, 9.35], [9.73, 1.51, 1.36], [1.79, 3.87, 4.03], [5.7, 7.88, 9.84], [2.99, 11.13, 7.93], [5.1, 5.5, 10.07], [4.66, 9.36, 8.03], [0.73, 3.51, 10.62], [0.85, 3.3, 6.21], [8.77, 9.44, 8.81]], "O": [[9.72, 6.05, 10.68], [8.97, 10.35, 9.65], [5.02, 8.23, 8.76], [10.62, 3.55, 10.84], [3.44, 9.93, 8.39], [8.47, 9.85, 3.8], [6.55, 3.23, 1.22], [1.9, 0.46, 8.54], [5.78, 10.36, 4.21], [8.65, 8.51, 7.98], [3.1, 8.57, 3.27], [4.91, 6.46, 3.47], [10.62, 1.05, 8.99], [2.87, 4.58, 4.38], [3.78, 7.78, 5.44], [6.26, 8.78, 10.74], [3.34, 10.08, 5.06], [10.0, 4.66, 8.53], [1.23, 3.97, 2.77], [7.1, 3.0, 3.77], [11.18, 5.8, 1.6], [5.46, 9.8, 7.06], [4.74, 7.94, 1.08], [7.37, 5.1, 5.27], [3.64, 0.54, 6.92], [8.91, 7.22, 1.64], [6.52, 9.45, 1.76], [1.28, 2.79, 9.59], [2.03, 9.46, 0.98], [7.33, 1.02, 8.12], [5.42, 4.25, 10.41], [1.37, 5.86, 8.96], [9.48, 0.9, 0.19], [8.08, 4.06, 10.38], [1.07, 3.01, 4.83], [3.74, 5.73, 9.72], [6.72, 0.78, 2.33], [0.14, 10.46, 10.69], [4.52, 5.33, 5.9], [5.85, 1.12, 5.92], [5.94, 6.53, 10.08], [8.69, 7.0, 5.79], [4.36, 10.88, 2.02], [10.55, 0.1, 4.31], [5.36, 2.37, 8.34], [10.94, 1.41, 2.08], [6.35, 7.19, 5.58], [1.7, 0.01, 3.07], [1.58, 4.22, 0.18], [6.68, 1.9, 10.22], [10.02, 9.32, 5.92], [10.83, 7.16, 7.28], [10.86, 10.03, 1.97], [8.43, 0.16, 5.92], [0.82, 4.58, 6.58], [0.64, 2.22, 7.02], [9.57, 3.86, 4.46], [3.6, 3.18, 6.13], [8.83, 2.29, 1.99], [11.09, 8.04, 0.27], [7.91, 2.74, 6.22], [2.6, 6.1, 1.71]], "Si": [[0.13, 11.24, 2.93], [8.06, 3.69, 4.91], [10.18, 6.8, 0.79], [5.81, 10.71, 2.67], [9.32, 10.46, 4.95], [7.22, 2.3, 2.35], [9.62, 7.95, 6.64], [10.18, 0.13, 10.21], [0.48, 9.45, 0.68], [1.38, 5.11, 1.54], [6.7, 3.37, 10.87], [0.82, 1.65, 8.51], [4.9, 6.67, 5.05], [7.4, 1.24, 6.5], [9.57, 4.57, 10.06]], "Zn": [[10.72, 2.94, 3.41], [8.31, 8.68, 2.46]]}}, "density": {"method": "The volume that VASP's r²SCAN+rVV10 gave after the learned potential's quench.", "known_error": "It was 4% from the measured density (root mean square) in 45 oxide glasses and dense films.", "g_per_cm3": 2.15}, "thermal_conductivity": {"method": "Calculated by the harmonic theory of Allen and Feldman, in r²SCAN+rVV10 without spin, by our plane-wave PAW DFT code. That relaxed the cell's atoms again at its volume, to 0.003 eV/Å, and found its force constants by perturbation theory, at 500 eV and Γ. They were interpolated to 4×4×4 wavevectors, with the long-ranged forces of the Born charges. A mode's diffusivity sums its couplings to the others by the heat flux, and we gave that sum's delta function a Gaussian's standard deviation of 1.6 meV, which is four spacings of the lower half of the modes. The modes have Bose–Einstein statistics, and the structure is frozen at every temperature. Anharmonicity, the long free paths of sound waves, any electrons' heat and a film's interfaces are left out.", "known_error": "It usually reads low, and it failed its check on films. For about 55 bulk oxide glasses at room temperature, it gave a median 0.8 of the measured value, and 0.65 to 1.1 for eight in ten. About a quarter of those were measured as diffusivities, which we multiplied by our own heat capacities. For 19 oxide and nitride films the median was 0.8 too, but that range was 0.5 to 1.6, and it predicted the changes between one laboratory's films no better than assuming none. In–Zn and In–Ga–Zn oxides read 0.45 to 0.75, and no oxide of Hf or Zr could be checked. Other temperatures are nearly unchecked, and the cold values can be much lower still, as Si₃N₄'s was at 100 K.", "at_300_k_w_per_m_k": 0.67, "along_x_y_and_z_at_300_k_w_per_m_k": [0.621, 0.713, 0.676], "by_temperature_w_per_m_k": {"100 K": 0.348, "150 K": 0.469, "200 K": 0.556, "250 K": 0.621, "300 K": 0.67, "400 K": 0.739, "500 K": 0.784, "600 K": 0.814}}, "dielectric_response": {"method": "Perturbation theory in r²SCAN+rVV10 by our DFT code, on a shifted 2×2×2 mesh, with the ions' part from the harmonic modes at Γ. One soft mode can dominate that part in a cell.", "known_error": "These weren't themselves checked against measurements. In 356 oxide cells both constants were a median 2% above those of a method in VASP, whose static constant erred by about 25% against measured oxides. That one was 1.6 to 1.8 times too high for five of nine films with much La or Zr, and only 0.4 to 0.6 of the four highest measured constants, those of Nb₂O₅, SrTa₂O₆, LaLuO₃ and a bismuth borate.", "electronic_dielectric_constant": 2.17, "static_dielectric_constant": 4.13, "mean_born_charges_e": {"Al": 2.68, "B": 2.16, "O": -1.58, "Si": 3.21, "Zn": 1.93}}, "notes_on_the_results": {"caution": ["In this cell, as last relaxed in r²SCAN+rVV10 by our DFT code, boron has only two neighbours within 2 Å at 2 of 15 sites. The learned potential's fast quench often leaves such atoms, which a real glass needn't have. In r²SCAN+rVV10, cells with them typically have a harmonic mode at 1,800 to 2,100 cm⁻¹, which cells without them lack."]}, "run_times": ["r²SCAN+rVV10 relaxation, perturbation theory with a field and Allen–Feldman sums in our DFT code (99 atoms): 416 s on 16 vCPUs (AMD EPYC)."]}